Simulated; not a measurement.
{"material": "amorphous SiO₂/largely crystalline HfO₂ with an oxide layer of 50% C and 50% Gd", "family": "dipole layers between amorphous silica and largely crystalline hafnia", "design": {"dopant": "Gd", "codopant": "C", "share": 50}, "added_cations_1e14_per_cm2": {"C": 3.63, "Gd": 3.63}, "method": "Learned potentials made this structure. NEP89 quenched the two films, and PET-MAD relaxed them, and then, with every mass set to 25 u, melted the middle of the stack at 5000 K, held it at 3200 K for 4.5 ps, cooled it to 1400 K in 9 ps and then to 100 K, and relaxed it. r²SCAN in VASP at 420 eV (PAW, Γ point, dipole correction) then relaxed it for up to 12 steps, towards 0.12 eV/Å. Atoms tagged 0 stayed where the potentials put them, and those tagged 2 moved as one body. A threshold shift is the vacuum step of a blank, which is the same stack with a layer of HfO₂, less this stack's. The learned potential is poor for open 4f shells, so it melted Y in place of Gd, and only the DFT relaxation tells the two apart. There Gd is trivalent, with its 4f electrons held in the core, so their levels are left out of the gap. In trials with C alone, no chain of bonds joined the silica to the hafnia in 12 of 16 cells. The shift of such a cell is that of two separate faces with the oxide between them, and not of a bonded gate stack. About half of the carbon was free CO₂. Our DFT code has no PAW file of Eu, Gd or Yb with 4f in the core, so VASP calculated these cells. The undoped ones are our DFT code's.", "check_against_measurements": "This method missed its check: for six elements, differences between mean shifts were 0.32 V off, where 0.25 was allowed and predicting no change gives 0.44. That supports a large change's direction, and not its size. The other quantities are unchecked. No measured shift was compared for C. Measured with Gd alone, in other stacks: about −0.35 V from a cap of unknown dose, though +0.11 V without the gate's silicon overlayer (Caraveo-Frescas et al., Applied Physics Letters, 2012).", "limits": "There is no silicon channel, gate metal or fixed charge, and the layer was put at the interface by hand. The potentials have no explicit long-range electrostatics. PET-MAD's energies favour large dipoles more than r²SCAN's do, so it probably exaggerates differences between layers. The slab's free faces can set its gap. The melt's height is fixed by an assumed volume for each oxide, which the added thickness mostly repeats.", "note": "This is one small glass. Its step scatters from glass to glass by 0.6 to 1.2 V, depending on the layer, so only the mean of many is a prediction. A state's shares are of its weight inside VASP's PAW spheres, and another division would give other shares.", "zero_of_the_shifts": "The blank only adds HfO₂ to HfO₂, which should shift nothing, yet its vacuum step lies 0.26 ± 0.05 V from that of the stack with no layer, for an unknown cause. So the zero of these shifts is unsure by about that much, and those from the blank were mostly more negative than the measured ones.", "threshold_shift_of_all_cells_V": {"mean": -0.53, "standard_error": 0.09, "cells": 125, "mean_from_the_stack_with_no_layer": -0.276}, "r2SCAN": {"vacuum_step_hafnia_less_silica_eV": -1.189, "slab_gap_eV": 4.201, "highest_filled_state_shares": {"O": 0.95, "Si": 0.0, "Hf": 0.02, "C": 0.0, "Gd": 0.02}, "lowest_empty_state_shares": {"O": 0.14, "Si": 0.0, "Hf": 0.86, "C": 0.0, "Gd": 0.0}, "threshold_shift_V": -0.193, "largest_force_left_eV_per_angstrom": 0.251, "dopants": {"C": {"effective_coordination_number": 2.49, "oxygen_bond_angstrom": 1.227, "share_of_its_oxygens_on_Si": 0.0, "share_of_its_oxygens_on_Hf": 0.2}, "Gd": {"effective_coordination_number": 5.05, "oxygen_bond_angstrom": 2.243, "share_of_its_oxygens_on_Si": 0.11, "share_of_its_oxygens_on_Hf": 0.63}}, "Si_O_Si_bridges": 47, "oxygens_on_one_Si": 2, "O_O_bonds": 0}, "structure_from_the_learned_potentials": {"cell_angstrom": [10.5, 10.5, 30.0], "elements": "O O O O O O O O Si O Si O O O Si O Si O O Si O Si O O Si Si Si O O O Si O O O Si O Si O O O Si O O O O O O O O Si Si Si Si O Si O O O O Si O O Si O Si O Si O O O Si Si Hf O O Hf Hf O O O O Hf O O O O O Hf O Hf O O O O Hf O O Hf O Hf O Hf O O O O O O Hf O O O O Hf Hf Hf O Hf O O Hf O O O Hf O Hf O O O Hf Hf O O Hf O Hf O O O Hf O Hf O O C O O O O O O O Gd O O C C O O C Gd Gd O O Gd", "tags": "0010101011011011001010000001111001010101011010001010001011110011101010112121222212122121111211212112121222112222121121221121221221221121111212111111111111111111111111", "positions_angstrom": [[5.346, 7.885, 5.6], [6.791, 5.822, 6.001], [8.751, 10.465, 10.238], [0.037, 2.566, 6.816], [6.42, 6.444, 12.113], [3.437, 4.273, 8.235], [8.836, 5.579, 12.171], [1.665, 0.792, 5.848], [3.688, 8.993, 11.254], [5.973, 0.221, 10.087], [1.586, 2.216, 6.61], [7.317, 4.98, 10.08], [0.229, 9.009, 10.664], [2.336, 8.826, 7.347], [7.472, 0.733, 9.643], [1.95, 3.243, 10.292], [7.77, 0.373, 6.449], [4.191, 5.452, 5.977], [6.985, 3.8, 12.465], [1.474, 7.513, 7.823], [5.301, 1.906, 11.964], [8.383, 5.905, 6.27], [7.542, 0.557, 8.044], [5.347, 9.317, 7.797], [9.937, 8.491, 6.06], [5.214, 8.133, 8.911], [2.143, 9.734, 5.986], [0.238, 3.793, 12.126], [4.939, 8.588, 12.172], [3.891, 8.387, 9.766], [10.064, 10.384, 11.189], [5.153, 6.782, 7.996], [8.458, 3.424, 8.136], [2.178, 2.389, 12.899], [2.932, 2.97, 9.05], [3.548, 0.105, 11.113], [5.375, 6.476, 6.399], [7.467, 8.946, 12.345], [8.534, 5.994, 7.896], [2.371, 8.285, 11.815], [9.028, 3.075, 6.638], [7.536, 1.13, 12.961], [9.91, 4.881, 9.85], [8.937, 9.77, 6.15], [0.668, 6.416, 11.65], [9.098, 7.178, 5.524], [3.725, 9.862, 5.544], [1.899, 6.135, 7.043], [7.508, 2.164, 10.469], [8.52, 4.809, 9.006], [6.362, 8.009, 11.658], [2.922, 4.879, 6.804], [5.168, 9.394, 6.168], [10.449, 7.977, 7.515], [8.136, 10.112, 13.284], [0.84, 8.941, 5.281], [6.423, 8.016, 10.012], [0.469, 1.234, 11.093], [9.679, 10.196, 12.752], [1.251, 2.575, 11.618], [6.382, 10.398, 5.735], [2.355, 1.893, 7.997], [1.182, 7.73, 10.866], [4.259, 2.224, 9.616], [6.89, 2.255, 11.99], [8.192, 1.866, 5.941], [4.73, 1.119, 10.673], [2.261, 3.598, 6.012], [1.59, 7.207, 9.394], [8.988, 4.465, 5.786], [10.197, 5.154, 11.425], [7.342, 5.191, 11.702], [3.884, 2.422, 24.294], [6.804, 2.558, 19.008], [2.595, 4.175, 24.664], [5.45, 7.828, 19.237], [1.218, 4.173, 23.194], [0.096, 9.424, 22.897], [7.876, 5.917, 22.703], [7.87, 9.418, 22.702], [4.574, 0.181, 14.303], [3.88, 9.422, 24.294], [1.974, 9.52, 14.734], [5.349, 5.922, 22.896], [5.034, 7.672, 24.715], [6.682, 4.116, 21.102], [2.622, 9.422, 22.711], [5.316, 4.021, 19.528], [9.896, 0.771, 17.216], [4.124, 5.532, 16.966], [9.312, 0.854, 20.27], [7.84, 7.67, 24.655], [6.731, 0.628, 20.923], [6.296, 5.908, 19.327], [1.217, 7.674, 23.195], [9.205, 7.707, 21.007], [2.589, 0.672, 24.665], [2.749, 9.26, 20.59], [1.456, 7.617, 21.126], [3.886, 5.922, 24.292], [6.832, 0.756, 17.183], [6.469, 4.173, 23.189], [2.687, 2.034, 16.128], [10.281, 7.674, 24.719], [5.036, 4.172, 24.716], [2.592, 7.675, 24.667], [1.854, 0.634, 20.992], [3.942, 4.222, 21.029], [9.129, 9.422, 24.286], [2.626, 5.926, 22.71], [0.098, 2.424, 22.898], [5.345, 9.424, 22.899], [9.096, 4.087, 20.404], [9.131, 2.423, 24.287], [5.654, 0.695, 18.873], [0.412, 0.536, 18.813], [5.032, 0.673, 24.718], [2.58, 2.555, 20.599], [7.839, 0.674, 24.651], [10.279, 0.673, 24.715], [0.064, 7.638, 19.536], [5.485, 2.257, 14.782], [7.842, 4.175, 24.664], [3.899, 7.439, 20.454], [6.462, 0.674, 23.186], [7.872, 2.431, 22.703], [8.107, 9.438, 20.532], [0.101, 5.925, 22.902], [10.283, 4.171, 24.717], [9.422, 9.207, 18.877], [1.215, 0.673, 23.193], [9.13, 5.921, 24.289], [0.252, 8.387, 15.798], [1.341, 6.141, 19.004], [6.465, 7.674, 23.185], [6.851, 9.327, 18.859], [2.683, 5.798, 20.548], [3.537, 4.947, 18.753], [1.407, 9.203, 19.136], [2.624, 2.42, 22.712], [7.97, 5.936, 20.524], [5.346, 2.424, 22.898], [8.056, 2.408, 20.632], [1.372, 4.227, 21.036], [0.234, 3.995, 16.239], [5.02, 1.204, 14.541], [8.041, 9.775, 14.821], [4.77, 7.335, 17.42], [1.13, 2.446, 19.152], [5.543, 4.21, 17.259], [6.714, 7.802, 20.997], [4.376, 1.129, 17.22], [8.891, 3.701, 17.406], [8.383, 9.823, 16.923], [8.849, 3.247, 15.246], [2.308, 0.555, 17.746], [9.499, 3.638, 16.245], [3.1, 1.244, 17.053], [4.403, 9.729, 19.557], [9.198, 6.226, 18.929], [1.114, 8.962, 15.256], [1.887, 3.446, 14.756], [6.995, 2.77, 16.611], [4.316, 2.12, 19.659], [3.043, 5.068, 15.434], [0.085, 4.377, 18.822]]}, "structure_after_r2SCAN": {"cell_angstrom": [10.5, 10.5, 30.0], "elements": "O O O O O O O O Si O Si O O O Si O Si O O Si O Si O O Si Si Si O O O Si O O O Si O Si O O O Si O O O O O O O O Si Si Si Si O Si O O O O Si O O Si O Si O Si O O O Si Si Hf O O Hf Hf O O O O Hf O O O O O Hf O Hf O O O O Hf O O Hf O Hf O Hf O O O O O O Hf O O O O Hf Hf Hf O Hf O O Hf O O O Hf O Hf O O O Hf Hf O O Hf O Hf O O O Hf O Hf O O C O O O O O O O Gd O O C C O O C Gd Gd O O Gd", "tags": "0010101011011011001010000001111001010101011010001010001011110011101010112121222212122121111211212112121222112222121121221121221221221121111212111111111111111111111111", "positions_angstrom": [[5.346, 7.885, 5.6], [6.791, 5.822, 6.001], [8.716, 10.472, 10.233], [0.037, 2.566, 6.816], [6.403, 6.45, 12.111], [3.437, 4.273, 8.235], [8.786, 5.47, 12.211], [1.665, 0.792, 5.848], [3.661, 8.968, 11.241], [5.934, 0.197, 10.062], [1.586, 2.216, 6.61], [7.309, 4.985, 10.073], [0.236, 9.058, 10.658], [2.336, 8.826, 7.347], [7.432, 0.727, 9.638], [1.921, 3.262, 10.261], [7.77, 0.373, 6.449], [4.191, 5.452, 5.977], [6.834, 3.794, 12.428], [1.474, 7.513, 7.823], [5.224, 1.833, 11.97], [8.383, 5.905, 6.27], [7.542, 0.557, 8.044], [5.347, 9.317, 7.797], [9.937, 8.491, 6.06], [5.214, 8.133, 8.911], [2.143, 9.734, 5.986], [0.306, 3.83, 12.178], [4.935, 8.607, 12.151], [3.885, 8.348, 9.762], [10.033, 10.417, 11.172], [5.153, 6.782, 7.996], [8.458, 3.424, 8.136], [2.194, 2.306, 12.818], [2.932, 2.97, 9.05], [3.488, 0.07, 11.047], [5.375, 6.476, 6.399], [7.477, 8.943, 12.296], [8.534, 5.994, 7.896], [2.36, 8.242, 11.809], [9.028, 3.075, 6.638], [7.468, 1.134, 12.964], [9.893, 4.845, 9.88], [8.937, 9.77, 6.15], [0.552, 6.471, 11.648], [9.098, 7.178, 5.524], [3.725, 9.862, 5.544], [1.899, 6.135, 7.043], [7.434, 2.154, 10.472], [8.52, 4.809, 9.006], [6.354, 8.013, 11.641], [2.922, 4.879, 6.804], [5.168, 9.394, 6.168], [10.449, 7.977, 7.515], [8.097, 10.129, 13.252], [0.84, 8.941, 5.281], [6.426, 8.013, 10.0], [0.4, 1.284, 11.037], [9.641, 10.252, 12.735], [1.247, 2.568, 11.578], [6.382, 10.398, 5.735], [2.355, 1.893, 7.997], [1.144, 7.749, 10.863], [4.249, 2.227, 9.621], [6.797, 2.236, 11.992], [8.192, 1.866, 5.941], [4.683, 1.083, 10.649], [2.261, 3.598, 6.012], [1.558, 7.21, 9.398], [8.988, 4.465, 5.786], [10.166, 5.146, 11.452], [7.286, 5.167, 11.698], [3.361, 2.203, 24.184], [6.28, 2.294, 18.882], [2.072, 3.956, 24.554], [4.934, 7.642, 19.203], [0.696, 3.955, 23.084], [-0.426, 9.206, 22.787], [7.354, 5.698, 22.593], [7.348, 9.2, 22.592], [3.96, 0.033, 14.175], [3.358, 9.203, 24.184], [1.276, 9.091, 14.998], [4.827, 5.704, 22.786], [4.512, 7.453, 24.605], [6.129, 3.871, 20.989], [2.1, 9.204, 22.601], [4.805, 3.815, 19.396], [9.145, 0.714, 17.328], [3.799, 5.426, 16.87], [8.775, 0.645, 20.282], [7.318, 7.452, 24.545], [6.186, 0.428, 20.854], [5.784, 5.708, 19.26], [0.695, 7.456, 23.086], [8.663, 7.487, 20.932], [2.067, 0.454, 24.555], [2.204, 9.043, 20.491], [0.92, 7.408, 21.033], [3.364, 5.703, 24.182], [6.17, 0.477, 17.022], [5.947, 3.955, 23.079], [2.097, 1.861, 16.018], [9.758, 7.456, 24.609], [4.514, 3.954, 24.606], [2.07, 7.456, 24.557], [1.314, 0.42, 20.886], [3.402, 4.006, 20.858], [8.606, 9.203, 24.176], [2.104, 5.707, 22.6], [-0.424, 2.206, 22.788], [4.822, 9.206, 22.789], [8.536, 3.854, 20.274], [8.608, 2.204, 24.177], [5.05, 0.481, 18.727], [-0.156, 0.338, 18.785], [4.51, 0.455, 24.608], [2.061, 2.346, 20.506], [7.317, 0.456, 24.541], [9.757, 0.454, 24.605], [-0.477, 7.439, 19.469], [4.924, 2.095, 14.71], [7.32, 3.957, 24.554], [3.353, 7.253, 20.365], [5.94, 0.455, 23.076], [7.35, 2.212, 22.593], [7.567, 9.244, 20.474], [-0.421, 5.706, 22.792], [9.761, 3.953, 24.607], [8.894, 9.035, 18.872], [0.693, 0.455, 23.084], [8.608, 5.702, 24.179], [-0.423, 8.191, 16.333], [0.822, 5.954, 18.933], [5.942, 7.455, 23.075], [6.31, 9.146, 18.822], [2.168, 5.604, 20.436], [3.12, 4.91, 18.629], [0.857, 8.994, 19.063], [2.102, 2.201, 22.602], [7.45, 5.713, 20.426], [4.824, 2.206, 22.788], [7.489, 2.18, 20.54], [0.866, 4.017, 20.928], [-0.227, 3.911, 16.078], [4.428, 1.055, 14.444], [7.956, 9.734, 14.768], [4.455, 7.217, 17.32], [0.624, 2.217, 19.072], [5.095, 3.985, 17.176], [6.179, 7.593, 20.919], [3.714, 0.836, 17.126], [8.395, 3.659, 17.212], [7.81, 9.57, 16.918], [8.406, 3.094, 15.069], [1.591, 0.306, 17.536], [9.035, 3.549, 16.064], [2.449, 1.002, 16.914], [3.842, 9.526, 19.455], [8.658, 6.049, 18.846], [0.43, 8.657, 15.659], [1.503, 3.384, 14.62], [6.569, 2.519, 16.506], [3.768, 1.93, 19.503], [2.626, 4.991, 15.408], [-0.426, 4.173, 18.694]]}, "run_times": ["melt and quench of 2 cells with the learned potential PET-MAD, 64 runs (166 atoms): 3,452 to 7,091 s each on 4 vCPUs (AMD EPYC).", "r²SCAN relaxation in VASP, 126 runs (166 atoms): 1,033 to 8,499 s each on 16 vCPUs (AMD EPYC, Intel Xeon).", "HSE06 single point in VASP, 4 runs (166 atoms): 1,476 to 3,916 s each on 16 vCPUs (AMD EPYC)."]}